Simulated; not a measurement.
{"formula": "Ba2In2Sb2P", "space_group": "P-1", "property": "plasma frequency and Fermi velocity", "method": {"name": "r²SCAN+rVV10", "program": "The DFT code and BoltzTraP2 26.3.1", "known_error": "In our tests on 28 metals, its plasma frequencies missed the measured ones by 13% in the median and were mostly too high, most of all in the magnets Fe and FeSn, at 1.7 and 2.6 times the measured."}, "notes": ["BoltzTraP2 interpolated the bands from 526 irreducible k-points. The sums over the Fermi surface are at 300 K, without spin–orbit coupling. The plasma frequency is Drude's, unscreened. All electrons are taken to have one mean free path λ, which isn't calculated. Correlations that make electrons heavier are left out."], "structure": {"cell": {"a": 4.314, "b": 6.784, "c": 8.418, "alpha": 109.75, "beta": 91.2, "gamma": 107.04}, "sites": [["Ba", "2i", 0.4836, 0.9889, 0.7272], ["In", "2i", 0.2282, 0.4264, 0.1079], ["Sb", "2i", 0.1645, 0.4202, 0.6174], ["P", "1a", 0, 0, 0]], "relaxed_in": "r²SCAN+rVV10", "starting_structure": "a calculated one from the Alexandria database"}, "values": {"plasma_frequency_eV": 3.82, "rms_fermi_velocity_1e5_m_per_s": 8.92, "resistivity_times_mean_free_path_1e-16_ohm_m2": 31.9, "lowest_plasma_frequency_eV": 1.12, "highest_plasma_frequency_eV": 4.96, "resistivity_times_mean_free_path_along_best_axis_1e-16_ohm_m2": 19.2, "resistivity_times_mean_free_path_along_worst_axis_1e-16_ohm_m2": 286}, "ground_state": {"method": "r²SCAN+rVV10", "program": "dft", "energy_above_hull_meV_per_atom": 115, "magnetic_order": "none"}, "notes_on_the_results": {"notes": ["The plasma frequency is 4.96 eV at 6° from c, 4.23 at 7° from a and 1.12 normal to the ac plane, with a root mean square of 3.82. On their own k-mesh, these sums have 0.22 states per eV and atom at the Fermi level.", "The resistivity times λ is 19.2 × 10⁻¹⁶ Ω m² at 7° from c, 25.9 at 8° from a and 286 normal to the ac plane, with a harmonic mean of 31.9."]}, "run_times": {"this_property": ["r²SCAN+rVV10 single point with band energies, 3 runs (7 atoms, 240 k-points): from 9 s (bands at 190 k-points) to 36 s (bands at 320 k-points) on 16 vCPUs, summing to 63 s.", "BoltzTraP2, band interpolation and Boltzmann transport, 2 runs (7 atoms, 3 bands): 4 s (190 irreducible k-points) and 4 s (526 irreducible k-points) on 4 vCPUs (Intel Xeon).", "Together these used 17 vCPU-minutes."]}}